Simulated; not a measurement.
{"formula": "SrEr2S4", "space_group": "Pnma", "property": "band gap under pressure", "method": {"name": "r²SCAN, from cells of slightly less and more volume with the shape and atoms relaxed, at 0 K", "program": "our DFT code", "known_error": "In our tests of r²SCAN on nine mostly stiff crystals without moments, the gap's dE/d ln V was on average 1.0 eV from the measured one and its dE/dP 7 meV per GPa, though a soft crystal's error per GPa can be many times that; none of those tests used our PAW files with 4f in the core."}, "notes": ["With 4f held in the core, the band edges are those of the other electrons, and the real crystal may have a 4f level between them.", "The remaining notes are on the crystal's structure and ground state.", "Er is calculated as trivalent, with its 4f electrons held in the core, so their moment and levels are left out. Its PAW file is pslibrary's, regenerated with an added f projector that was set by agreement with VASP.", "The gap in r²SCAN is usually too narrow, but the 4f levels that are left out, above all Pr's and Tb's, can really lie inside a wide gap, and make the real one narrower still."], "values": {"gap_slope_with_pressure_meV_per_GPa": -46.7, "gap_slope_with_log_volume_eV": 3.12, "least_direct_gap_slope_with_log_volume_eV": 3.12, "hydrostatic_bulk_modulus_GPa": 66.9}, "structure": {"cell": {"a": 11.975, "b": 3.95, "c": 14.222}, "sites": [["Sr", "4c", 0.2412, 0.25, 0.1627], ["Er", "4c", 0.0649, 0.25, 0.3895], ["Er", "4c", 0.0819, 0.25, 0.8999], ["S", "4c", 0.0867, 0.25, 0.5773], ["S", "4c", 0.2941, 0.25, 0.8288], ["S", "4c", 0.3722, 0.25, 0.5276], ["S", "4c", 0.475, 0.25, 0.2841]], "relaxed_in": "r²SCAN", "starting_structure": "a calculated one from the Materials Project"}, "ground_state": {"method": "r²SCAN", "program": "our DFT code", "energy_above_hull_meV_per_atom": 0, "band_gap_eV": 2.2, "magnetic_order_without_4f_moments": "none"}, "notes_on_the_results": {"notes": ["With 2% less and more volume (steps of 0.02 in ln V), and the shape and atoms relaxed, the pressure changes by +1.38 and −1.29 GPa, which is a bulk modulus of 66.9 GPa. Each 1% of volume changes a by 0.45%, b by 0.28% and c by 0.27%.", "The r²SCAN gap changes by −64 meV when squeezed and by +61 meV when stretched, so dE/d ln V is 3.12 eV and dE/dP is −46.7 meV per GPa.", "The gap stays direct, so the least direct gap has nearly the same slope."]}, "run_times": {"this_property": ["Our DFT code, r²SCAN relaxation in a fixed cell, 6 runs (28 atoms, 56 k-points): from 25 s (3 steps) to 90 s (5 steps) on 16 vCPUs, summing to 4.3 min.", "Our DFT code, r²SCAN single point with band energies, 3 runs (28 atoms): from 12 s (12 k-points, bands at 14 k-points) to 15 s (20 k-points, bands at 14 k-points) on 16 vCPUs, summing to 41 s.", "Together these used 80 vCPU-minutes."]}}